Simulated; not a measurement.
{"material": "YPt₂ on CdTe(001)", "family": "metallic compounds on III–V and II–VI semiconductors", "design": {"semiconductor": "CdTe", "face": "(001)", "contact": "YPt2"}, "name": "YPt₂ on CdTe(001)", "semiconductor": "CdTe", "semiconductor_face": "(001)", "contact": "YPt2", "contact_structure": "relaxed from COD 2310882", "contact_space_group": "Fd-3m", "spin": "none, so any magnetic order is left out", "terminating_element": null, "segregated_element": null, "method": "Periodic cells of alternating semiconductor and contact, each with two interfaces and its own orientation of the contact, which takes the strain. The learned potential PET-MAD chose each cell's endings and arrangement. Our DFT code then relaxed all but the semiconductor's middle in r²SCAN (PAW, 480 eV). A barrier joins r²SCAN's Fermi level to the bulk's HSE06 band edges through the electrostatic potential in that middle, with spin–orbit coupling in the valence edge. It and the interface energy are means of the cell's two interfaces. The interface energy is against the bulk semiconductor and the strained contact, whose strain energy is the learned potential's, at the chemical potentials given, which are in the middle of any range that is left free, and against the pure element for any added atoms. That with no reservoir has each cell at the potentials that favour it least, of those that the two crystals allow. A relaxation has settled once its forces are under 0.12 eV/Å and the next step promises under 0.03 eV, or once they are under 0.35 eV/Å and two steps have gained under 0.03 eV.", "check_against_measurements": {"summary": "This method failed its comparison with measurements on such contacts. Against 47 published barriers of cleanly laid contacts on III–V crystals, nearly all pure metals and two on an antimony-covered face, it was 0.30 eV off (root mean square), and 0.19 eV too low on average. The difference between two contacts on one crystal was 0.22 eV off, which is worse than the 0.17 eV of predicting none, though the difference between two semiconductors under one metal did beat that. These compounds, the ordered alloys and interface energies are unchecked. So these values are this method's, and aren't known to be a real contact's.", "properties": {}}, "notes": ["every interface is clean and at 0 K; the search lets the outer 3 to 4 Å of each crystal mix, which for a reactive metal can take up most or all of the contact, as that may be only 11 Å thick", "the search is short and can miss the lowest arrangement, and the barriers have no image lowering or band bending", "the k-mesh is shifted to leave out the zone's centre, so states at a band's very edge aren't sampled; a negative barrier means that the Fermi level lies in the band, and its size is rough", "VASP supplied the band edges' small steps from the k-mesh to the true extrema, and the spin–orbit shift", "the comparison with measurements above has no II–VI crystal; in a separate one, electron barriers on ZnS, ZnTe and CdTe were nearly 0.4 eV too low"], "caution": "Some of these results are doubtful; see the notes after them.", "electron_barrier_eV": 0.04, "hole_barrier_eV": 1.2, "hse06_band_gap_eV": 1.24, "interface_energy_J_per_m2": 0.52, "interface_energy_with_no_reservoir_J_per_m2": 0.9, "values_are": "means over the cells", "cells_without_a_result": 0, "barrier_standard_error_eV": 0.14, "barrier_standard_error_is": "from the 0.14 eV by which such a contact's cells usually scatter", "chemical_potentials_against_the_elements_eV": {"Cd": -0.57, "Te": -0.57, "Y": -1.78, "Pt": -0.89}, "cells": [{"contact_face": "(100)", "contact_strains_percent": [-4.1, -4.1], "area_angstrom2": 107.6, "formula": "Cd34Pt56Te40Y29", "electron_barrier_eV": 0.04, "hole_barrier_eV": 1.2, "interface_energy_J_per_m2": 0.52, "k_mesh": [4, 4, 1], "largest_force_eV_per_angstrom": 0.044, "relaxation_settled": true, "thickest_mixed_layer_angstrom": 2.1, "contact_atoms": 85, "contact_atoms_over_3.6_angstrom_from_the_semiconductors": 57, "structure_from_the_learned_potential": {"lattice_angstrom": [[4.639, 9.278, 0.0], [-9.278, 4.639, 0.0], [2.913, -3.791, 39.146]], "species": ["Pt", "Y", "Pt", "Y", "Pt", "Pt", "Pt", "Y", "Pt", "Pt", "Pt", "Y", "Y", "Y", "Te", "Pt", "Pt", "Pt", "Te", "Y", "Y", "Te", "Te", "Te", "Cd", "Cd", "Cd", "Cd", "Cd", "Te", "Te", "Te", "Te", "Te", "Cd", "Cd", "Cd", "Cd", "Cd", "Te", "Te", "Te", "Te", "Te", "Cd", "Cd", "Cd", "Cd", "Cd", "Te", "Te", "Te", "Te", "Te", "Cd", "Cd", "Cd", "Cd", "Cd", "Te", "Te", "Te", "Te", "Te", "Cd", "Cd", "Cd", "Cd", "Cd", "Te", "Te", "Te", "Te", "Te", "Cd", "Cd", "Cd", "Cd", "Cd", "Te", "Te", "Te", "Te", "Te", "Cd", "Cd", "Cd", "Y", "Cd", "Te", "Te", "Te", "Y", "Pt", "Te", "Y", "Pt", "Te", "Pt", "Pt", "Y", "Y", "Y", "Pt", "Y", "Pt", "Pt", "Pt", "Pt", "Pt", "Pt", "Y", "Y", "Pt", "Pt", "Pt", "Pt", "Pt", "Pt", "Pt", "Pt", "Pt", "Pt", "Y", "Y", "Y", "Y", "Pt", "Pt", "Pt", "Pt", "Pt", "Pt", "Pt", "Pt", "Y", "Y", "Y", "Y", "Pt", "Pt", "Pt", "Pt", "Pt", "Pt", "Pt", "Pt", "Y", "Y", "Y", "Y", "Pt", "Pt", "Pt", "Pt", "Pt", "Pt", "Pt", "Pt"], "cartesian_positions_angstrom": [[-4.75, 7.794, -15.733], [-2.572, 12.335, -15.205], [-0.658, 10.338, -14.738], [2.113, 10.114, -14.897], [-2.682, 5.653, -14.643], [1.508, 3.441, -14.557], [3.867, 7.814, -14.502], [0.258, 6.049, -14.447], [0.275, 1.023, -14.279], [-4.115, 3.397, -14.285], [-1.208, 3.443, -14.092], [-2.45, 8.278, -13.924], [-5.765, 5.904, -13.729], [-5.586, 9.663, -13.704], [0.41, 8.696, -12.588], [-3.506, 13.085, -12.581], [3.062, 9.133, -12.204], [-4.38, 7.615, -12.099], [-3.241, 10.536, -11.86], [-0.501, 11.763, -11.914], [-0.043, 2.203, -11.721], [-2.464, 4.298, -11.623], [1.633, 4.87, -11.455], [-6.645, 5.188, -10.831], [-5.135, 9.199, -9.945], [-4.776, 13.325, -9.951], [1.602, 9.19, -9.873], [-0.488, 4.871, -9.486], [-4.154, 4.732, -9.309], [0.058, 11.375, -8.424], [-0.053, 2.289, -8.32], [0.038, 7.258, -8.216], [-4.598, 7.113, -8.03], [-4.64, 11.336, -8.054], [2.282, 6.945, -6.508], [-2.307, 2.305, -6.583], [-2.203, 6.998, -6.482], [-2.204, 11.569, -6.577], [-7.06, 6.961, -6.571], [2.32, 9.278, -4.92], [-2.32, 4.639, -4.92], [-2.32, 9.278, -4.92], [-6.959, 4.639, -4.92], [-6.959, 9.278, -4.92], [-4.639, 9.278, -3.28], [0.0, 0.0, -3.28], [0.0, 4.639, -3.28], [0.0, 9.278, -3.28], [-4.639, 4.639, -3.28], [-4.639, 11.598, -1.64], [0.0, 2.32, -1.64], [0.0, 6.959, -1.64], [0.0, 11.598, -1.64], [-4.639, 6.959, -1.64], [-2.32, 6.959, 0.0], [-2.32, 11.598, 0.0], [-6.959, 6.959, 0.0], [2.32, 6.959, 0.0], [-2.32, 2.32, 0.0], [-2.32, 9.278, 1.64], [-6.959, 4.639, 1.64], [-6.959, 9.278, 1.64], [2.32, 9.278, 1.64], [-2.32, 4.639, 1.64], [0.0, 4.639, 3.28], [0.0, 9.278, 3.28], [-4.639, 4.639, 3.28], [-4.639, 9.278, 3.28], [0.0, 0.0, 3.28], [0.0, 6.959, 4.92], [0.0, 11.598, 4.92], [-4.639, 6.959, 4.92], [-4.639, 11.598, 4.92], [0.0, 2.32, 4.92], [-6.973, 6.947, 6.68], [2.334, 6.956, 6.574], [-2.288, 2.119, 6.455], [-2.32, 6.832, 6.441], [-2.345, 11.727, 6.562], [-2.163, 9.217, 7.923], [-2.384, 4.478, 8.025], [2.275, 9.274, 8.285], [-7.243, 4.642, 8.388], [2.22, 4.772, 8.418], [-4.698, 3.772, 9.5], [-4.43, 8.944, 9.456], [-0.066, 10.06, 9.706], [-0.475, 5.022, 10.248], [3.652, 8.992, 10.759], [-4.251, 6.45, 10.949], [0.524, 7.567, 11.632], [1.019, 2.836, 11.577], [-6.976, 4.684, 11.664], [-0.598, 11.676, 11.802], [-3.011, 10.516, 11.613], [-6.289, 10.31, 12.217], [-1.922, 6.387, 12.093], [-2.639, 2.385, 12.358], [-4.431, 12.416, 12.797], [-5.865, 7.39, 12.826], [-3.849, 4.899, 13.81], [2.526, 9.111, 14.131], [-1.318, 9.185, 13.849], [1.035, 6.641, 14.173], [-0.162, 3.96, 14.207], [-6.441, 3.471, 14.245], [-4.118, 7.97, 14.693], [-6.511, 9.174, 14.778], [-4.109, 2.011, 14.628], [-1.692, 6.536, 14.797], [-8.72, 4.591, 14.984], [-4.251, 10.964, 15.353], [-6.609, 6.328, 15.529], [0.421, 8.672, 16.064], [-2.08, 4.006, 16.145], [-2.457, 8.543, 16.711], [2.192, 6.491, 16.566], [-4.961, 3.979, 16.568], [-0.256, 1.912, 16.553], [-1.47, 10.926, 16.451], [3.449, 8.775, 16.96], [-3.641, 6.238, 16.714], [1.102, 4.119, 16.925], [-5.367, 8.658, 17.614], [-0.686, 6.309, 17.451], [-7.71, 3.939, 17.694], [-3.118, 1.676, 17.394], [-3.132, 10.364, 18.555], [1.564, 8.107, 18.76], [-5.514, 5.792, 18.529], [-0.86, 3.431, 18.746], [-0.734, 9.37, 18.678], [-5.528, 11.369, 18.75], [-3.268, 4.494, 18.776], [-7.854, 6.857, 18.802], [-5.374, 2.783, 19.739], [-0.838, 0.569, 19.711], [-3.112, 7.357, 19.631], [1.489, 5.096, 19.728], [-1.484, 5.093, 20.736], [-5.964, 7.358, 20.705], [0.884, 9.652, 20.875], [-3.697, 12.033, 20.572], [-0.354, 7.403, 20.46], [-4.761, 9.651, 20.672], [-2.611, 2.728, 20.693], [-7.08, 5.019, 20.58], [-4.245, 5.122, 21.993], [0.444, 2.802, 21.915], [-2.004, 9.754, 21.77], [2.755, 7.444, 21.713], [-1.894, 6.911, 22.691], [-6.589, 9.118, 22.677], [-4.32, 2.153, 22.796], [-8.948, 4.495, 22.494], [0.437, 5.766, 22.506], [-4.254, 7.97, 22.759], [-1.929, 1.109, 22.732], [-6.66, 3.273, 22.605]]}, "structure_relaxed_in_r2scan": {"lattice_angstrom": [[4.639, 9.278, 0.0], [-9.278, 4.639, 0.0], [2.92, -3.773, 39.196]], "species": ["Pt", "Y", "Pt", "Y", "Pt", "Pt", "Pt", "Y", "Pt", "Pt", "Pt", "Y", "Y", "Y", "Te", "Pt", "Pt", "Pt", "Te", "Y", "Y", "Te", "Te", "Te", "Cd", "Cd", "Cd", "Cd", "Cd", "Te", "Te", "Te", "Te", "Te", "Cd", "Cd", "Cd", "Cd", "Cd", "Te", "Te", "Te", "Te", "Te", "Cd", "Cd", "Cd", "Cd", "Cd", "Te", "Te", "Te", "Te", "Te", "Cd", "Cd", "Cd", "Cd", "Cd", "Te", "Te", "Te", "Te", "Te", "Cd", "Cd", "Cd", "Cd", "Cd", "Te", "Te", "Te", "Te", "Te", "Cd", "Cd", "Cd", "Cd", "Cd", "Te", "Te", "Te", "Te", "Te", "Cd", "Cd", "Cd", "Y", "Cd", "Te", "Te", "Te", "Y", "Pt", "Te", "Y", "Pt", "Te", "Pt", "Pt", "Y", "Y", "Y", "Pt", "Y", "Pt", "Pt", "Pt", "Pt", "Pt", "Pt", "Y", "Y", "Pt", "Pt", "Pt", "Pt", "Pt", "Pt", "Pt", "Pt", "Pt", "Pt", "Y", "Y", "Y", "Y", "Pt", "Pt", "Pt", "Pt", "Pt", "Pt", "Pt", "Pt", "Y", "Y", "Y", "Y", "Pt", "Pt", "Pt", "Pt", "Pt", "Pt", "Pt", "Pt", "Y", "Y", "Y", "Y", "Pt", "Pt", "Pt", "Pt", "Pt", "Pt", "Pt", "Pt"], "cartesian_positions_angstrom": [[-4.769, 7.759, -15.76], [-2.552, 12.309, -15.216], [-0.622, 10.285, -14.774], [2.136, 10.12, -14.893], [-2.736, 5.644, -14.632], [1.478, 3.427, -14.619], [3.888, 7.813, -14.514], [0.252, 6.071, -14.387], [0.251, 1.048, -14.251], [-4.167, 3.389, -14.315], [-1.196, 3.501, -14.186], [-2.484, 8.304, -14.012], [-5.825, 5.869, -13.733], [-5.626, 9.617, -13.697], [0.365, 8.751, -12.561], [-3.485, 13.08, -12.643], [3.065, 9.147, -12.234], [-4.347, 7.524, -12.183], [-3.225, 10.535, -11.898], [-0.513, 11.81, -11.939], [-0.053, 2.264, -11.775], [-2.464, 4.275, -11.584], [1.638, 4.97, -11.406], [-6.701, 5.209, -10.793], [-5.092, 9.082, -10.047], [-4.746, 13.296, -10.0], [1.658, 9.221, -9.88], [-0.497, 4.873, -9.464], [-4.198, 4.727, -9.329], [0.051, 11.357, -8.4], [-0.046, 2.304, -8.292], [0.017, 7.288, -8.223], [-4.581, 7.103, -8.002], [-4.652, 11.29, -8.101], [2.275, 6.942, -6.549], [-2.323, 2.309, -6.597], [-2.198, 6.995, -6.48], [-2.254, 11.573, -6.6], [-7.047, 6.964, -6.574], [2.32, 9.278, -4.92], [-2.32, 4.639, -4.92], [-2.32, 9.278, -4.92], [-6.959, 4.639, -4.92], [-6.959, 9.278, -4.92], [-4.639, 9.278, -3.28], [0.0, 0.0, -3.28], [0.0, 4.639, -3.28], [0.0, 9.278, -3.28], [-4.639, 4.639, -3.28], [-4.639, 11.598, -1.64], [0.0, 2.32, -1.64], [0.0, 6.959, -1.64], [0.0, 11.598, -1.64], [-4.639, 6.959, -1.64], [-2.32, 6.959, 0.0], [-2.32, 11.598, 0.0], [-6.959, 6.959, 0.0], [2.32, 6.959, 0.0], [-2.32, 2.32, 0.0], [-2.32, 9.278, 1.64], [-6.959, 4.639, 1.64], [-6.959, 9.278, 1.64], [2.32, 9.278, 1.64], [-2.32, 4.639, 1.64], [0.0, 4.639, 3.28], [0.0, 9.278, 3.28], [-4.639, 4.639, 3.28], [-4.639, 9.278, 3.28], [0.0, 0.0, 3.28], [0.0, 6.959, 4.92], [0.0, 11.598, 4.92], [-4.639, 6.959, 4.92], [-4.639, 11.598, 4.92], [0.0, 2.32, 4.92], [-6.964, 6.974, 6.71], [2.333, 6.971, 6.597], [-2.289, 2.192, 6.46], [-2.324, 6.852, 6.458], [-2.345, 11.757, 6.577], [-2.136, 9.243, 7.907], [-2.375, 4.516, 8.049], [2.301, 9.319, 8.234], [-7.251, 4.668, 8.369], [2.274, 4.791, 8.434], [-4.713, 3.803, 9.535], [-4.372, 8.981, 9.498], [-0.049, 10.116, 9.697], [-0.474, 5.062, 10.288], [3.635, 8.96, 10.714], [-4.187, 6.461, 10.965], [0.556, 7.659, 11.525], [1.001, 2.839, 11.527], [-6.995, 4.706, 11.728], [-0.606, 11.675, 11.837], [-3.001, 10.443, 11.694], [-6.325, 10.334, 12.176], [-1.888, 6.333, 12.19], [-2.624, 2.374, 12.421], [-4.459, 12.395, 12.777], [-5.857, 7.447, 12.818], [-3.822, 4.858, 13.859], [2.52, 9.071, 14.114], [-1.289, 9.071, 13.823], [0.941, 6.682, 14.118], [-0.147, 3.973, 14.176], [-6.38, 3.547, 14.223], [-4.152, 7.984, 14.729], [-6.563, 9.23, 14.741], [-4.144, 1.952, 14.617], [-1.741, 6.525, 14.855], [-8.728, 4.541, 14.994], [-4.226, 10.915, 15.299], [-6.594, 6.292, 15.455], [0.41, 8.699, 16.099], [-1.985, 4.02, 16.203], [-2.476, 8.52, 16.757], [2.113, 6.508, 16.543], [-4.951, 3.916, 16.648], [-0.182, 1.857, 16.59], [-1.52, 10.893, 16.407], [3.409, 8.755, 16.979], [-3.67, 6.191, 16.705], [1.112, 4.079, 16.94], [-5.376, 8.639, 17.52], [-0.678, 6.312, 17.474], [-7.733, 3.949, 17.667], [-3.111, 1.691, 17.37], [-3.139, 10.383, 18.567], [1.563, 8.114, 18.81], [-5.585, 5.837, 18.482], [-0.92, 3.443, 18.723], [-0.724, 9.399, 18.693], [-5.591, 11.267, 18.73], [-3.316, 4.557, 18.848], [-7.932, 6.853, 18.916], [-5.407, 2.77, 19.737], [-0.87, 0.564, 19.741], [-3.138, 7.371, 19.609], [1.501, 5.056, 19.744], [-1.498, 5.019, 20.822], [-5.938, 7.354, 20.7], [0.833, 9.589, 20.98], [-3.785, 12.098, 20.514], [-0.42, 7.345, 20.428], [-4.704, 9.649, 20.736], [-2.675, 2.669, 20.648], [-7.028, 4.993, 20.622], [-4.253, 5.124, 22.003], [0.436, 2.79, 21.961], [-2.013, 9.708, 21.827], [2.757, 7.445, 21.742], [-1.86, 6.861, 22.8], [-6.581, 9.053, 22.71], [-4.317, 2.184, 22.84], [-8.958, 4.494, 22.527], [0.487, 5.76, 22.474], [-4.249, 7.929, 22.817], [-1.932, 1.144, 22.753], [-6.713, 3.18, 22.601]]}}], "notes_on_the_results": {"notes": ["in cell 1 the two interfaces together are rich in the semiconductor's anions, as the search could choose among a face's endings and add atoms; a real contact with fewer to draw on could have another barrier", "at electron barriers under 0.12 eV the Fermi level is inside r²SCAN's own conduction band, whose electrons may hold the barrier up", "in its cell the two crystals have mixed, so the interface isn't abrupt: the barrier there is that of the mixed layer found, and not of the contact's own crystal and face, and the interface energy includes the heat of that reaction, as far as this thin cell and short search let it go", "the search could add or remove atoms at the chemical potentials given, as if from a reservoir, and the interface energy includes what that gained; had the two crystals been their only source, with pure elements left over, the same cells would give 0.90 J/m², or less if those elements reacted in turn", "the calculated gap is 0.2 to 0.4 eV narrower than the measured one"]}, "run_times": ["structure search with the learned potential PET-MAD (159 atoms): 514 s on 16 vCPUs (Intel Xeon).", "r²SCAN relaxation in our DFT code (159 atoms): 201 s on 60 vCPUs (AMD EPYC).", "r²SCAN single point in our DFT code (159 atoms): 660 s on 60 vCPUs (AMD EPYC)."]}